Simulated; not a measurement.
{"formula": "Na2AgCaF6", "space_group": "P1", "property": "effective masses", "method": {"name": "r²SCAN without spin–orbit coupling or phonons, as the bare bands' conductivity masses, averaged over each edge's carriers at 300 K", "program": "The DFT code and BoltzTraP2 26.3.1"}, "notes": ["A carrier's mass is the harmonic mean over directions.", "The distance to the next band is the least at one k-point, among the states within 0.1 eV of the edge.", "A density-of-states mass is that of one band with both spins which would hold as many carriers.", "The moments are held in their order, which a real crystal may have lost at 300 K. Another order, even of nearly the same energy, can halve or double a heavy mass.", "Values are capped at 50 mₑ. A heavier mass is only rough, and the interpolation's noise can make it far too light.", "Coordinates of k are in the reciprocal axes of the conventional cell.", "The remaining notes are on the crystal's structure and ground state.", "r²SCAN can choose the wrong magnetic order, or give one to a crystal that really has none."], "caution": "Some of these results are doubtful; see the notes after them.", "values": {"electron_mass_mₑ": 15, "electron_masses_by_direction_mₑ": {"at 12° from c": 8.8, "at 12° from a": 12, "normal to the ac plane": "over 50"}, "electron_density_of_states_mass_mₑ": 11, "effective_density_of_conduction_states_at_300_K_per_cm3": 9.4e+20, "conduction_bottom_at": "zone-boundary point k = (0.5, 0.5, 0.5)", "distance_to_the_next_conduction_band_of_its_spin_eV": 3.88, "distance_to_the_conduction_bottom_of_the_other_spin_eV": 3.83, "hole_mass_mₑ": 14, "hole_masses_by_direction_mₑ": {"at 5° from the normal to the ac plane": 5.3, "at 17° from a": "over 50", "at 17° from c": "over 50"}, "hole_density_of_states_mass_mₑ": 13, "effective_density_of_valence_states_at_300_K_per_cm3": 1.1e+21, "valence_top_at": "zone-boundary point k = (0, 0.5, 0.5)", "distance_to_the_next_valence_band_of_its_spin_eV": 0.99, "distance_to_the_valence_top_of_the_other_spin_eV": 0.29}, "structure": {"cell": {"a": 5.609, "b": 5.784, "c": 5.95, "alpha": 62.15, "beta": 89.88, "gamma": 62.03}, "sites": [["Na", "1a", 0, 0, 0], ["Na", "1a", 0.4958, 0.9993, 0.4966], ["Ag", "1a", 0.7096, 0.5767, 0.1232], ["Ca", "1a", 0.2108, 0.5678, 0.6317], ["F", "1a", 0.1148, 0.039, 0.3371], ["F", "1a", 0.2975, 0.1016, 0.7976], ["F", "1a", 0.4367, 0.4706, 0.3351], ["F", "1a", 0.6031, 0.4704, 0.8534], ["F", "1a", 0.8153, 0.7439, 0.3324], ["F", "1a", 0.914, 0.7483, 0.8454]], "relaxed_in": "r²SCAN", "starting_structure": "a calculated one from the Alexandria database"}, "ground_state": {"method": "r²SCAN", "program": "dft", "energy_above_hull_meV_per_atom": 66, "magnetic_order": "ferromagnetic", "kind_of_order_is_decided_in_this_method": false}, "notes_on_the_results": {"notes": ["Electrons, whose edge lies at the zone-boundary point k = (0.5, 0.5, 0.5): 8.78 mₑ at 12° from c, 11.6 at 12° from a and 410 normal to the ac plane, with a harmonic mean of 14.8. Their density-of-states mass, that of one band with both spins which would hold as many carriers as all their valleys do, is 11.2 mₑ. At the edge's own wavevector, the next band of its spin lies 6.07 eV higher. Among the states within 0.1 eV of the edge, that vertical distance falls to about 3.88 eV. The other spin's edge lies about 3.83 eV higher.", "Holes, whose edge lies at the zone-boundary point k = (0, 0.5, 0.5): 5.30 mₑ at 5° from the normal to the ac plane, 96 at 17° from a and 120 at 17° from c, with a harmonic mean of 14.4. Their density-of-states mass, that of one band with both spins which would hold as many carriers as all their valleys do, is 12.7 mₑ. At the edge's own wavevector, the next band of its spin lies 1.19 eV lower. Among the states within 0.1 eV of the edge, that vertical distance falls to about 0.99 eV. The other spin's edge lies about 0.29 eV lower.", "The gap of these bands, 1.06 eV, is well under HSE06's, 2.87, so their edges may be other states than the real ones, or have other shapes.", "The remaining notes are on the crystal's structure and ground state.", "The magnetic order is undecided, since the lowest states are too close to rank with confidence.", "The gap depends on the order: in r²SCAN and on the same k-points, another state, with opposed spins and no net moment, has a gap that is 0.07 eV wider.", "Without a U, the gap in r²SCAN of a compound with moments on an open d shell can be several times too narrow."], "on_the_method": {"known_error": "We have no test on magnets or on bands as narrow as its electrons' and holes', whose masses depend strongly on the functional, and whose real carriers often hop as small polarons."}}, "run_times": {"this_property": ["r²SCAN single point with band energies, 4 runs (10 atoms, 280 k-points, spin-polarised): from 28 s (bands at 320 k-points) to 54 s (bands at 303 k-points) on 16 vCPUs, summing to 2.8 min.", "BoltzTraP2, band interpolation and Boltzmann transport (10 atoms, 4 bands, 460 irreducible k-points): 6 s on 4 vCPUs (Intel Xeon).", "Together these used 45 vCPU-minutes."]}}